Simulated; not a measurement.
{"formula": "SrPbO2", "space_group": "P2_1/m", "property": "effective masses", "method": {"name": "r²SCAN+rVV10 without spin–orbit coupling or phonons, as the bare bands' conductivity masses, averaged over each edge's carriers at 300 K", "program": "The DFT code and BoltzTraP2 26.3.1", "known_error": "In our tests against HSE06 with spin–orbit coupling, r²SCAN's mean masses were 8% off for the electrons of 12 semiconductors and 13% off for the holes of nine, which were mostly too light."}, "notes": ["The layers lie in the ab plane.", "A carrier's mass is the harmonic mean over directions.", "The distance to the next band is the least at one k-point, among the states within 0.1 eV of the edge.", "Spin–orbit coupling on its heavy atoms can change the masses markedly.", "Coordinates of k are in the reciprocal axes of the conventional cell.", "The remaining notes are on the crystal's structure and ground state.", "The gap in r²SCAN+rVV10 is typically 20 to 30% too narrow, by our tests."], "structure": {"cell": {"a": 6.518, "b": 3.527, "c": 6.856, "beta": 102.48}, "sites": [["Sr", "2e", 0.2454, 0.25, 0.4306], ["Pb", "2e", 0.7564, 0.25, 0.1123], ["O", "2e", 0.0419, 0.25, 0.7265], ["O", "2e", 0.5884, 0.25, 0.3459]], "relaxed_in": "r²SCAN+rVV10", "starting_structure": "a calculated one from the Alexandria database"}, "values": {"electron_mass_mₑ": 0.96, "electron_masses_by_direction_mₑ": {"along b": 0.67, "at 7° from a": 0.78, "at 7° from the normal to the ab plane": 2.8}, "electron_mass_within_layers_mₑ": 0.72, "electron_density_of_states_mass_mₑ": 1.1, "effective_density_of_conduction_states_at_300_K_per_cm3": 3e+19, "conduction_bottom_at": "Γ", "distance_to_the_next_conduction_band_eV": 0.89, "hole_mass_mₑ": 2.2, "hole_masses_by_direction_mₑ": {"at 17° from [10−1]": 0.97, "along b": 5.3, "at 14° from [101]": 7.3}, "hole_mass_within_layers_mₑ": 1.9, "hole_density_of_states_mass_mₑ": 4.2, "effective_density_of_valence_states_at_300_K_per_cm3": 2.2e+20, "valence_top_at": "near k = (0.46, 0.02, −0.08)", "distance_to_the_next_valence_band_eV": 0.11}, "ground_state": {"method": "r²SCAN+rVV10", "program": "dft", "energy_above_hull_meV_per_atom": 28, "magnetic_order": "none"}, "run_times": {"this_property": ["r²SCAN+rVV10 single point with band energies, 2 runs (8 atoms, 60 k-points): 4 s (bands at 1 k-point) and 20 s (bands at 99 k-points) on 4 vCPUs.", "r²SCAN+rVV10 single point with band energies, 4 runs (8 atoms, 60 k-points): from 5 s (bands at 285 k-points) to 7 s (bands at 261 k-points) on 16 vCPUs, summing to 23 s.", "BoltzTraP2, band interpolation and Boltzmann transport (8 atoms, 4 bands, 605 irreducible k-points): 6 s on 4 vCPUs (Intel Xeon).", "Together these used 8.1 vCPU-minutes."]}}